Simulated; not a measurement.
{"formula": "SrNi2Al9", "space_group": "P6/mmm", "property": "phonon spectrum", "method": {"name": "harmonic phonons by finite displacements in r²SCAN", "program": "The DFT code for the forces and phonopy 4.13 for the interpolation, with our own scripts for the force constants and sums", "known_error": "In our tests on crystals that r²SCAN makes metals without moments, the entropy at 298 K was typically 2% from the measured one and at worst 13% too low (13 crystals), the highest optical frequency at Γ, without any longitudinal shift, typically 4% and at worst 14% (14), and the zone's boundary wasn't tested."}, "notes": ["The force constants are from frozen waves at 6 distinct wavevectors, on a superlattice that is at least 15 Å across.", "The electrons are smeared by 0.15 eV, which weakens any anomaly that comes from the Fermi surface.", "The sums over the modes are given whether or not the crystal survives to each temperature, and leave out anharmonicity, thermal expansion and the electrons' part.", "The k-points can move a metal's low modes far: in our tests a denser mesh raised one by half in one metal, and made a large imaginary one real in another.", "An instability that the Fermi surface causes between the calculated wavevectors could be missed, as could a weak one to a uniform strain.", "The Debye temperature is that of a Debye spectrum with the same mean frequency, and can lie far from the usual one, which rests on the sound waves.", "The dispersion's lines are in the reciprocal axes of the conventional cell, and run from Γ up to the wave that doubles the primitive cell. A point with * is interpolated, which is least sure for the lowest branches, and can make a real mode imaginary."], "structure": {"cell": {"a": 7.873, "c": 3.911}, "sites": [["Sr", "1a", 0, 0, 0], ["Ni", "2c", "1/3", "2/3", 0], ["Al", "3f", 0.5, 0, 0], ["Al", "6m", 0.2128, 0.4256, 0.5]], "relaxed_in": "r²SCAN", "starting_structure": "a calculated one from the Materials Project"}, "values": {"has_imaginary_modes": false, "highest_frequency_cm-1": 468, "optical_frequencies_at_gamma_cm-1": [58, 77, 77, 96, 144, 164, 164, 189, 195, 195, 201, 201, 205, 227, 227, 246, 246, 251, 251, 266, 266, 275, 275, 285, 286, 286, 287, 287, 305, 314, 443, 460, 460], "frequencies_at_zone_boundary_cm-1": {"M": [57, 61, 78, 81, 90, 112, 118, 122, 139, 157, 190, 190, 191, 192, 203, 220, 228, 233, 237, 243, 247, 254, 255, 256, 263, 269, 277, 281, 288, 297, 301, 303, 312, 454, 458, 460], "L": [66, 71, 116, 119, 130, 140, 153, 162, 164, 177, 178, 183, 189, 192, 196, 201, 221, 224, 224, 229, 243, 264, 266, 268, 271, 272, 284, 284, 287, 295, 297, 304, 313, 457, 460, 460], "A": [67, 67, 120, 122, 122, 150, 151, 151, 160, 160, 182, 187, 187, 201, 203, 220, 220, 232, 232, 243, 251, 252, 257, 268, 268, 274, 274, 276, 276, 291, 301, 319, 319, 460, 460, 468]}, "dispersion_cm-1": {"(ζ, 0, 0)": {"ζ = 0": [0, 0, 0, 58, 77, 77, 97, 144, 164, 164, 189, 195, 195, 201, 201, 205, 227, 227, 246, 246, 251, 251, 266, 266, 275, 275, 285, 286, 286, 287, 287, 305, 314, 443, 460, 460], "ζ = 1/4*": [38, 47, 65, 67, 83, 96, 97, 135, 148, 161, 190, 192, 194, 200, 202, 215, 224, 227, 247, 249, 249, 250, 256, 259, 272, 273, 277, 282, 288, 291, 298, 304, 313, 448, 460, 460], "ζ = 1/2": [57, 61, 78, 81, 90, 112, 118, 122, 139, 157, 190, 190, 191, 192, 203, 220, 228, 233, 237, 243, 247, 254, 255, 256, 263, 269, 277, 281, 288, 297, 301, 303, 312, 454, 458, 460]}, "(ζ, ζ, 0)": {"ζ = 0": [0, 0, 0, 58, 77, 77, 97, 144, 164, 164, 189, 195, 195, 201, 201, 205, 227, 227, 246, 246, 251, 251, 266, 266, 275, 275, 285, 286, 286, 287, 287, 305, 314, 443, 460, 460], "ζ = 1/3*": [66, 66, 85, 100, 105, 105, 107, 107, 139, 170, 170, 191, 191, 191, 209, 223, 231, 231, 236, 236, 246, 256, 258, 258, 260, 272, 277, 277, 284, 299, 299, 308, 308, 456, 456, 460], "ζ = 1/2": [57, 61, 78, 81, 90, 112, 118, 122, 139, 157, 190, 190, 191, 192, 203, 220, 228, 233, 237, 243, 247, 254, 255, 256, 263, 269, 277, 281, 288, 297, 301, 303, 312, 454, 458, 460]}, "(0, 0, ζ)": {"ζ = 0": [0, 0, 0, 58, 77, 77, 97, 144, 164, 164, 189, 195, 195, 201, 201, 205, 227, 227, 246, 246, 251, 251, 266, 266, 275, 275, 285, 286, 286, 287, 287, 305, 314, 443, 460, 460], "ζ = 1/4": [68, 68, 96, 96, 104, 106, 144, 144, 144, 174, 174, 179, 201, 204, 209, 209, 215, 215, 241, 241, 256, 256, 265, 268, 271, 271, 273, 273, 291, 291, 301, 301, 307, 451, 460, 460], "ζ = 1/2": [67, 67, 120, 122, 122, 150, 151, 151, 160, 160, 182, 187, 187, 201, 203, 220, 220, 232, 232, 243, 251, 252, 257, 268, 268, 274, 274, 276, 276, 291, 301, 319, 319, 460, 460, 468]}}, "density_of_states": {"bin_width_cm-1": 25, "percent_of_modes": [0, 0, 6, 4, 6, 5, 6, 10, 11, 9, 16, 11, 7, 0, 0, 0, 0, 0, 8]}, "mean_frequency_cm-1": 229, "mean_frequency_by_element_cm-1": {"Sr": 86, "Ni": 214, "Al": 248}, "debye_temperature_of_the_mean_frequency_K": 439, "widest_gap_cm-1": 124, "branch_groups": [{"branches": 33, "range_cm-1": [0, 319], "kinetic_energy_percent": {"Al": 74, "Ni": 17}}, {"branches": 3, "range_cm-1": [443, 468], "kinetic_energy_percent": {"Al": 87, "Ni": 13}}], "zero_point_energy_meV_per_atom": 42.6, "vibrational_free_energy_meV_per_atom": {"50 K": 42, "100 K": 40, "200 K": 27, "298 K": 4, "600 K": -107, "1000 K": -313}, "vibrational_entropy_J_per_K_mol_atoms": {"50 K": 1.7, "100 K": 7.0, "200 K": 18.1, "298 K": 26.5, "600 K": 42.9, "1000 K": 55.4}, "isochoric_heat_capacity_J_per_K_mol_atoms": {"50 K": 4.0, "100 K": 11.8, "200 K": 19.7, "298 K": 22.3, "600 K": 24.2, "1000 K": 24.7}, "isochoric_specific_heat_at_298_K_J_per_g_K": 0.597, "mean_on_site_force_constant_N_per_m": {"Sr": 44, "Ni": 182, "Al": 111}, "rms_displacement_along_one_axis_at_298_K_Å": {"Sr": 0.119, "Ni": 0.07, "Al": 0.091}, "rms_displacement_along_one_axis_at_0_K_Å": {"Sr": 0.05, "Ni": 0.04, "Al": 0.055}, "rms_displacement_by_axis_at_298_K_Å": {"Sr": {"c": 0.094, "perpendicular to c": 0.13}, "Ni": {"c": 0.072, "perpendicular to c": 0.068}, "Al": {"c": 0.086, "perpendicular to c": 0.093}}}, "ground_state": {"method": "r²SCAN", "program": "dft", "energy_above_hull_meV_per_atom": 0, "magnetic_order": "none"}, "notes_on_the_results": {"notes": ["The zone's boundary is listed only where a wave doubles the cell. The softest mode there has 79% of its kinetic energy on Sr and 21% on Al, and moves the atoms mostly perpendicular to c. Sr moves furthest."]}, "run_times": {"this_property": ["r²SCAN single point (12 atoms, 768 k-points): 29 s on 4 vCPUs (AMD EPYC).", "r²SCAN single point, 33 runs: from 39 s (12 atoms, 768 k-points) to 4.6 min (48 atoms, 192 k-points) on 16 vCPUs (AMD EPYC), summing to 71 min.", "phonopy, phonon spectrum and thermal properties from given force constants (12 atoms): 2 s on 4 vCPUs (AMD EPYC).", "phonopy, phonon density of states from given force constants (12 atoms): 2 s on 4 vCPUs (AMD EPYC).", "phonopy, phonon dispersion from given force constants (12 atoms): 2 s on 4 vCPUs (AMD EPYC).", "Together these used 19 vCPU-hours."]}}